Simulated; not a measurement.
{"formula": "GaAs", "space_group": "F-43m", "property": "surface energy and band edges", "of": {"face": "(3 3 1)", "terminations": ["As, with Ga at 0.33 Å beneath it as cut", "Ga, with As at 0.32 Å beneath it as cut"]}, "method": {"name": "r²SCAN on a slab", "program": "dft"}, "notes": ["The cut breaks 8.6 Ga–As (2.45 Å) bonds per nm², for the two new faces together.", "The slab's two sides differ, so its energy and stress are their means, and any pair of numbers is in the order of the terminations.", "The slab is bare and stoichiometric. A learned potential (PET-OMat) chose its cut."], "caution": "Some of these results are doubtful; see the notes after them.", "structure": {"cell": {"a": 5.666}, "sites": [["Ga", "4a", 0, 0, 0], ["As", "4c", 0.25, 0.25, 0.25]], "relaxed_in": "r²SCAN", "starting_structure": "a measured one from the Crystallography Open Database", "slab": {"atoms": 32, "thickness_A": 20.8, "surface_cell": {"a": 4.01, "b": 8.96, "gamma": 77.1}}}, "values": {"mean_surface_energy_J_per_m2": null, "ionisation_energy_eV": null, "electron_affinity_eV": null}, "measured": ["The measured ionisation energy is 5.47 eV, on the (110) face, from the photoelectric threshold, on a crystal cleaved in vacuum (quoted by Wojas and Seroczyńska-Wojas, Annales Universitatis Mariae Curie-Skłodowska, Sectio AAA, 1989).", "A measured value depends on the face, and on how clean and flat the surface was."], "ground_state": {"method": "r²SCAN", "program": "dft", "energy_above_hull_meV_per_atom": 0, "magnetic_order": "none"}, "notes_on_the_results": {"notes": ["As cut, the slab has an electric field inside, from a polar cut or from charge that passes between its sides, and it wasn't relaxed. Another termination of this face needn't have one. Such a field tilts a slab's levels, and makes its energy depend on its thickness. So its figures are unreliable, and none is given as a value.", "The remaining notes are on the crystal's structure and ground state.", "At its size, the gap in r²SCAN is typically 20 to 40% too narrow, by our tests, and can be under half the real one."], "on_the_method": {"known_error": "None applies, since it gives no value."}}, "run_times": {"this_property": ["The learned potential PET-OMat, screening and relaxations of candidate slabs, 4 runs (at most 128 atoms): from 18 s (1 face) to 70 s (7 faces) on 16 vCPUs, summing to 2.9 min.", "r²SCAN relaxation in a fixed cell, 4 runs (cell with vacuum): from 39 s (16 atoms, 24 k-points, 3 steps) to 83 s (22 atoms, 24 k-points, 4 steps) on 16 vCPUs, summing to 4.3 min.", "r²SCAN single point, 11 runs: from 11 s (2 atoms, 595 k-points) to 2.6 min (32 atoms, 25 k-points, cell with vacuum) on 4 vCPUs (AMD EPYC), summing to 9.5 min.", "r²SCAN single point, 9 runs: from 19 s (2 atoms, 4,900 k-points) to 20 min (64 atoms, 56 k-points, cell with vacuum) on 16 vCPUs, summing to 49 min.", "r²SCAN single point with band energies, 2 runs (cell with vacuum): 67 s (22 atoms, 35 k-points, bands at 33 k-points) and 1.7 min (32 atoms, 25 k-points, bands at 17 k-points) on 16 vCPUs (AMD EPYC).", "r²SCAN single point with band energies (2 atoms, 7×7×7 k-mesh, bands at 1 k-point): 1 s on 4 vCPUs (AMD EPYC).", "HSE06 single point with band energies (2 atoms, 7×7×7 k-mesh, bands at 1 k-point): 28 s on 16 vCPUs (Intel Xeon).", "HSE06 single point, 2 runs (cell with vacuum): 2.0 min (16 atoms, 12 k-points) and 3.5 min (24 atoms, 9 k-points) on 16 vCPUs (AMD EPYC).", "Together these used 18 vCPU-hours.", "These runs were for 5 cuts of its faces together."]}}